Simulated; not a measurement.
{"formula": "Y2Fe17C3", "space_group": "R-3m", "property": "pair of antisites", "of": {"defect": "Fe and Y on each other's sites", "charge": 0}, "method": {"name": "r²SCAN supercell, relaxed in a fixed cell", "program": "dft", "known_error": "It wasn't checked against measurement; in our tests larger cells changed it by up to 0.52 eV, and may change it by more where the two atoms aren't neighbours or leave their sites."}, "notes": ["Two nearby atoms of unlike elements, from among Fe and Y, were exchanged in a ferromagnetic supercell of 88 atoms that repeats every 10.9 Å, and all atoms were relaxed in the fixed cell.", "An element's sites are numbered in the order in which the structure lists them.", "The remaining notes are on the crystal's structure and ground state.", "r²SCAN puts the magnetic metals Cr, Fe and Co too low in energy beside many of their compounds, so one that has been made can seem unstable, most of all where that element is among its competing phases.", "r²SCAN can give a metal moments that are too large, or that the real one lacks, and can choose the wrong order."], "structure": {"cell": {"a": 8.713, "c": 12.534}, "sites": [["Y", "6c", 0, 0, 0.3419], ["Fe", "6c", 0, 0, 0.0961], ["Fe", "9d", 0.5, 0, 0.5], ["Fe", "18f", 0.2835, 0, 0], ["Fe", "18h", 0.1626, 0.8374, 0.1795], ["C", "9e", 0.5, 0, 0]], "relaxed_in": "r²SCAN", "starting_structure": "a calculated one from the Materials Project"}, "values": {"energy_to_exchange_two_nearby_atoms_eV": 3.95}, "ground_state": {"method": "r²SCAN", "program": "dft", "energy_above_hull_meV_per_atom": 49, "magnetic_order": "ferromagnetic"}, "notes_on_the_results": {"notes": ["The cheapest pair is Fe1–Y (3.08 Å), whose exchange takes 3.95 eV.", "The mean distance to the atoms that were nearest to each site goes from 2.63 to 2.77 Å with Y on Fe1's site (7 Fe, which end at 2.65 to 3.07 Å) and from 2.52 to 2.45 Å with Fe on Y's site (3 C, which end at 2.12 to 3.11 Å). Those atoms are each site's nearest before the swap, and needn't be so afterwards. The distances that shorten by 0.4 Å or more, to under 3.6 Å, are 1 Fe–Fe from 3.35 to 2.49 Å, 2 Fe–Fe from 3.15 to 2.54 Å, 2 Fe–Fe from 3.15 to 2.71 Å, 1 Fe–Y from 3.96 to 3.37 Å and 3 C–Y from 3.89 to 3.11 Å. In all, 1 Fe and 1 Y move by 0.8 to 0.9 Å.", "The exchanged atoms' moments: Fe +2.7 μB, against +3.0 on its own site. Each is counted in a sphere whose size follows the atom's shortest bond, so part of a change can come from that. It changes the crystal's net moment by −1.03 μB.", "A learned potential (PET-OMat) gave DFT its first guesses. It also pushed the atoms around this pair to look for other minima, and the lowest that it reached in that way led DFT to the form that counts. Also relaxed: Fe1–Y (3.08 Å) from its first guess, 0.04 eV higher; Fe4–Y (3.35 Å) from a pushed guess, 0.61 eV higher; Fe4–Y (3.35 Å) from its first guess, 0.64 eV higher; Fe4–Y (3.15 Å), 0.70 eV higher. Part of that comparison is only on the relaxation's coarser k-points. Further pairs were relaxed only with that potential, which puts Fe4–Y (3.19 Å), Fe2–Y (3.34 Å) and Fe3–Y (3.15 Å) higher, though it can misrank them."]}, "run_times": {"this_property": ["The learned potential PET-OMat, relaxations of a supercell with an antisite pair (88 atoms, 6 defect positions): 66 s on 16 vCPUs (AMD EPYC).", "r²SCAN relaxation in a fixed cell, 6 runs (88 atoms, 3×3×3 k-mesh, spin-polarised): from 2.6 min to 13 min (both of those: 5 steps) on 16 vCPUs, summing to 53 min.", "r²SCAN single point, 8 runs (spin-polarised): from 7 s (22 atoms, 108 k-points) to 16 min (88 atoms, 175 k-points) on 16 vCPUs, summing to 52 min.", "r²SCAN single point (88 atoms, 175 k-points, spin-polarised): 8.5 min on 32 vCPUs (Intel Xeon).", "Together these used 33 vCPU-hours.", "Its runs, timed or not, include those on the perfect crystal."]}}